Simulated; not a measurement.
{"property": "adsorption energy", "adsorbate": "FeCp2", "adsorbate_name": "bis(cyclopentadienyl)iron", "adsorbate_formula": "C10H10Fe", "surface": "bare Cu(111)", "series": ["Adsorption of compounds of Fe on bare Cu(111), changing the ligands", "Adsorption of the compounds MCp2 on bare Cu(111), changing the central atom M", "Adsorption of FeCp2 on the metals, nitrides and oxides that meet in selective deposition, changing the surface"], "definition": "The energy of the slab with one adsorbate, less those of the relaxed clean slab and the free adsorbate, so that a negative one means binding. It has no zero-point, thermal or spin–orbit term.", "method": "Plane-wave PAW DFT, with a dipole correction and Gaussian smearing of 0.2 eV, extrapolated to none. r²SCAN+rVV10 relaxed the slabs at a cutoff of 570 eV with a shifted 2×2 mesh, and their energies are single points with a shifted 4×4 mesh. rev-vdW-DF2 and vdW-DF2 each relaxed the lowest structure and its references again, with no search of its own (so a looser form may be lower in it) and with the slab scaled to its own lattice, at 510 eV (570 for vdW-DF2). The free adsorbate is in a box, at Γ with 0.01 eV of smearing, relaxed from a conformer that the learned potential OrbMol chose. The DFT code's cutoffs are the middle of a smooth edge, and its single points have its search for lower electronic states. The slab's runs have no spin, and that with the adsorbate was tested for a magnetic state.", "slab": "The slab was cut from the bulk crystal, with 4 atomic layers. The lowest 2 are held at the bulk's places. Its cell has 64 Cu, and one adsorbate on one side, which is 1.14 per nm².", "search": "The learned potential PET-MAD with D3 and another learned potential proposed poses from 240 starts and 48 further moves. DFT took a few steps in 10 trials, and went on to relax 2. The search was for the whole molecule, and didn't look for its reactions, whose products may lie much lower. A further search with PET-MAD, from 80 more starts, let the molecule's ligands slip on its metal, and DFT's trials include its best whole poses. Starts were put in contact, so a barrier may lie between the gas and a structure here.", "known_errors": "Against 16 measured energies of NH₃ and small organic molecules on Cu, Ag, Au and Pt, r²SCAN+rVV10 failed our check. It missed them by 0.22 eV on average (31% of their mean), always binding too strongly, and changes between like cases by 0.22 eV (42%). The other methods' errors in the energies were 11% in rev-vdW-DF2, 34% in vdW-DF2 and 55% in RPBE (4 cases). None of those adsorbates had Fe. Against the RPA on its own structures, on Cu, Ru, Mo and TiN, r²SCAN+rVV10 bound molecules more strongly by 0.42 eV on average (44%, in 38 cases), and atoms and radicals by 0.45 eV (12%, in 17). rev-vdW-DF2 did so by 21% and 13%. In 70 random cases, two searches that were at least as thorough as this one differed by over 0.05 eV in five (by up to 1.2 eV, or about 50%), and in a sixth only one of them found a minimum with the molecule whole. So a lower structure is missed in a few per cent or more. In 25 cases, 1.3 to 2 times the area moved the energy by 0.02 eV on average (1%), and 0.19 at most. On ten metallic faces two more held layers moved CO's and O's energies by 0.06 eV on average (2%), and by 0.13 at most.", "adsorption_energy_eV": {"r²SCAN+rVV10": -0.8, "rev-vdW-DF2": -0.59, "vdW-DF2": -0.46}, "agreement": "The 3 functionals agree on the sign. They span 0.34 eV, or 42% of r²SCAN+rVV10's value.", "log10_of_the_desorption_rate_per_s": {"about": "Only an estimate, which takes the binding energy for the barrier. Its prefactor of 1e16 per second is assumed, and could be off by two or three powers of ten. Each 0.1 eV of error in the energy is about another, and r²SCAN+rVV10 mostly binds too strongly, so the true rate is probably higher, and may lie outside the range. A reaction may come first.", "150 °C": {"r²SCAN+rVV10": 6, "range_over_the_functionals": [6, 11]}, "300 °C": {"r²SCAN+rVV10": 9, "range_over_the_functionals": [9, 12]}}, "in_r²SCAN+rVV10": {"geometry": {"about": "A bond here is a distance within 0.4 Å of the sum of two covalent radii, or 0.3 Å with H, and a partial one within about 0.7 Å.", "binding": "Its C is near enough to the surface's Cu for a long or partial bond.", "bonds_to_the_surface": {"adsorbate C (which had bonds to 2 C, 1 H and 1 Fe) to surface Cu": {"ang": [2.7], "bond_index_ICOBI": [0.03]}}, "height_of_its_lowest_C_over_the_outermost_Cu_ang": 2.7, "largest_move_in_the_slab_but_for_H_ang": {"Cu": 0.03}, "shortest_distance_to_its_periodic_images_ang": 5.73}, "parts_of_the_energy_eV": {"straining_the_slab": 0.02, "straining_the_adsorbate": 0.01, "between_its_periodic_images_without_the_slab": -0.01, "joining_the_two_in_those_shapes": -0.82}, "rVV10's_term_within_the_whole_eV": -0.55, "bader_charges_e": {"net_on_the_adsorbate's_atoms": 0.03, "at_its_closest_bonds_before_and_after": {"adsorbate C (which had bonds to 2 C, 1 H and 1 Fe)": [-0.12, -0.16], "surface Cu": [-0.03, 0.04]}}, "dipole_of_the_free_adsorbate_debye": 0.0, "work_function_clean_and_covered_eV": [4.93, 3.81], "d_band_centre_of_the_clean_site_from_the_fermi_level_eV": {"Cu": -2.61}, "structure": {"about": "In Å, from the slab's nearest atom, with z along the outward normal.", "cell_ang": [[10.07, 0.0, 0.0], [-5.035, 8.721, 0.0], [0.0, 0.0, 27.0]], "adsorbate": ["Fe 1.16 0.72 4.32", "C 0.32 1.65 5.92", "C 1.73 1.81 5.93", "C 2.32 0.51 5.97", "C 1.27 -0.45 5.98", "C 0.03 0.26 5.95", "H -0.41 2.45 5.86", "H 2.27 2.75 5.88", "H 3.38 0.30 5.96", "H 1.39 -1.52 5.97", "H -0.95 -0.19 5.91", "C 0.07 0.18 2.69", "C 1.32 -0.52 2.73", "C 2.37 0.45 2.72", "C 1.78 1.75 2.69", "C 0.35 1.59 2.68", "H -0.91 -0.27 2.73", "H 1.45 -1.59 2.77", "H 3.43 0.24 2.78", "H 2.30 2.70 2.72", "H -0.38 2.38 2.69"], "nearest_atoms_of_the_slab": ["Cu 0.00 0.00 0.00", "Cu 2.56 0.00 0.00", "Cu 1.28 2.21 0.00", "Cu 1.28 -2.18 -0.04", "Cu -1.25 2.20 -0.04", "Cu 3.81 2.20 -0.04", "Cu -2.51 0.01 -0.03", "Cu 2.54 4.38 -0.03", "Cu 5.07 0.01 -0.03", "Cu -1.25 -2.18 -0.03", "Cu 0.02 4.38 -0.03", "Cu 3.81 -2.18 -0.03"]}}, "as_the_other_functionals_relaxed_it": {"rev-vdW-DF2": {"lattice_longer_by_percent": 1.3, "binding": "No atom of it is within bonding distance of the surface, and it has no ordinary hydrogen bond.", "distance_from_its_C_to_Cu_ang": 2.88}, "vdW-DF2": {"lattice_longer_by_percent": 5.4, "binding": "No atom of it is within bonding distance of the surface, and it has no ordinary hydrogen bond.", "distance_from_its_C_to_Cu_ang": 3.36}}, "orbital_levels_from_the_vacuum_eV": {"about": "An empty level within 1.2 eV of the vacuum is left out.", "r²SCAN+rVV10": {"free_adsorbate": {"highest_filled": -4.47}}}, "runs_below": "They are those on the slab with its adsorbate, and any that ran out of memory. The references' had like inputs, and are left out with their warnings. The first steps were stopped after six on purpose, which the DFT code can call a failure.", "run_times": ["relaxations with a learned potential, and not DFT (85 atoms): 19 s on one shared H100.", "search for poses with the learned potential PET-MAD-S 1.6.0 and D3, 2 runs (85 atoms): 793 to 1,050 s each on 16 vCPUs (AMD EPYC).", "r²SCAN+rVV10 first steps from several poses in the DFT code, 3 runs (85 atoms): 557 to 5,080 s each on 8 vCPUs (AMD EPYC, Intel Xeon).", "r²SCAN+rVV10 relaxation, 2 runs (85 atoms): 115 to 601 s each on 8 vCPUs (AMD EPYC).", "r²SCAN+rVV10 single point (85 atoms): 1,537 s on 32 vCPUs (Intel Xeon).", "rev-vdW-DF2 relaxation (85 atoms): 309 s on 8 vCPUs (AMD EPYC).", "rev-vdW-DF2 single point (85 atoms): 141 s on 16 vCPUs (AMD EPYC).", "vdW-DF2 relaxation (85 atoms): 470 s on 8 vCPUs (AMD EPYC).", "vdW-DF2 single point (85 atoms): 178 s on 16 vCPUs (AMD EPYC)."]}